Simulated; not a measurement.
{"material": "amorphous Al₅₄Si₄₆ oxynitride with 14% N", "family": "amorphous high-κ oxides", "design": {"base": "Al", "second": "Si", "second_percent": 46, "third": null, "third_percent": 0, "fourth": null, "fourth_percent": 0, "nitrogen": 14}, "nominal_atomic_percent": {"Al": 20.64, "N": 8.65, "O": 53.14, "Si": 17.58}, "method": "One cell of this glass, which learned potentials quenched from the melt and DFT then relaxed. One cell's values scatter about the glass's. Springs kept the hot anions from pairing. So fast a quench leaves more disorder than a real glass has, and the composition may really crystallise or unmix. VASP then calculated the cells in r²SCAN+rVV10 at one k-point, without spin. A cell counts as relaxed if no force is over 0.15 eV/Å. A learned potential proposes how the ions follow a strain or a field, and directions in which it slides are pinned. That can leave one cell's modulus a fifth too high. The moduli are Voigt's averages, an upper bound. Neighbours are counted within 1.32 times the cation's usual distance to its three nearest anions, and their means are over the cations. The mean bond length averages each kind of bond's median. The formation energy is from the elements' crystals and molecules, whose runs had their own cutoff and k-meshes, with no correction. The electrons' responses are plain r²SCAN's. The spectrum is of independent electrons on a finer mesh, with the empty bands raised by HSE06's shift. Tauc's line is fitted where α is 30,000 to 200,000 per cm, and no gap is given where it ends well below the cells' lowest transitions. The index is at 633 nm, from ε∞ in a finite field, with that spectrum's dispersion.", "check_against_measurements": {"summary": "Against measurements on dense films and bulk glasses of oxides and oxynitrides, this method's mean error, and its root-mean-square error in a change, were: density 1% low and 5% (45 cases); Young's modulus 18% low and 21% (29 cases); index 1% high and 3% (34 cases); dielectric constant κ 3% low and 37% (76 cases); Tauc gap 13% low and 23% (31 cases, and 1 with no value). Over amorphous materials of all sorts, they were 1% high and 2% for 50 bond lengths, and 1% high and 13% for 53 coordination numbers. No formation energy or thermal conductivity was compared.", "properties": {"density": {"bar": "met", "least_change_taken_as_resolved": "12%"}, "Young's modulus": {"bar": "missed, with an error in a change of 21% (23% among films), against a bar of 11% and 64% for predicting no change", "least_change_taken_as_resolved": "26%"}, "refractive index": {"bar": "missed, with an error in a change of 4.1% among films, against a bar of 3.5% and 19% for predicting no change", "least_change_taken_as_resolved": "7%"}, "dielectric constant κ": {"bar": "missed, with an error in a change of 37% (45% among films), against a bar of 15% and 90% for predicting no change", "least_change_taken_as_resolved": "57%"}, "Tauc gap": {"bar": "missed, with an error in a change of 23%, against a bar of 9% and 39% for predicting no change", "least_change_taken_as_resolved": "26%"}, "mean bond length": {"bar": "missed, with an error in a change of 2.7% among films, against a bar of 2% and 22% for predicting no change", "least_change_taken_as_resolved": "4%"}, "mean coordination number": {"bar": "missed, with an error in a change of 13% (15% among films), against a bar of 10% and 69% for predicting no change", "least_change_taken_as_resolved": "17%"}}}, "atoms_in_the_cell": {"Al": 21, "N": 9, "O": 54, "Si": 18}, "density_g_per_cm3": 2.716, "youngs_modulus_gpa": 122.309, "mean_coordination": 4.179, "mean_bond_length_angstrom": 1.742, "formation_energy_ev_per_atom": -2.735, "bulk_modulus_gpa": 78.339, "shear_modulus_gpa": 49.327, "failures": [], "structure_from_the_learned_potential": {"cubic_cell_side_angstrom": 10.814, "positions_angstrom": {"Al": [[0.713, 5.425, 0.374], [1.382, 10.353, 9.605], [1.099, 2.788, 9.391], [0.34, 2.879, 6.75], [9.249, 1.364, 7.939], [9.146, 3.09, 0.123], [8.933, 0.162, 10.315], [3.057, 7.123, 10.04], [1.076, 8.069, 0.646], [5.373, 10.042, 8.382], [3.099, 3.656, 2.852], [10.635, 6.707, 5.372], [0.166, 1.496, 3.758], [9.732, 7.252, 2.493], [8.93, 6.715, 7.51], [6.937, 5.324, 4.51], [2.492, 6.282, 4.511], [0.931, 9.17, 3.758], [7.957, 8.245, 5.09], [6.242, 7.158, 9.579], [8.661, 2.933, 3.171]], "N": [[0.463, 0.642, 2.087], [2.014, 1.21, 10.325], [0.056, 8.707, 2.081], [2.645, 6.375, 8.396], [10.714, 6.477, 7.192], [4.598, 10.737, 9.932], [8.332, 8.298, 6.845], [2.324, 9.0, 10.496], [8.496, 7.015, 1.203]], "O": [[1.9, 4.153, 10.513], [6.598, 7.149, 4.644], [1.166, 7.538, 4.498], [2.13, 2.581, 1.925], [1.939, 4.938, 3.364], [6.694, 8.834, 9.022], [10.752, 5.707, 2.103], [4.047, 9.722, 7.34], [9.08, 0.608, 6.381], [5.055, 9.145, 3.994], [6.866, 3.348, 7.115], [8.745, 10.53, 1.17], [9.727, 4.803, 10.584], [5.55, 4.62, 5.251], [7.152, 5.279, 2.769], [8.877, 10.368, 8.695], [0.186, 1.779, 8.21], [6.685, 10.624, 7.391], [4.383, 0.771, 3.616], [10.666, 10.246, 10.565], [10.491, 3.231, 2.957], [8.012, 3.731, 4.659], [2.828, 0.63, 5.721], [3.342, 1.399, 8.123], [8.221, 2.913, 1.528], [4.634, 7.995, 10.351], [4.316, 4.149, 7.53], [10.698, 7.005, 10.524], [4.193, 2.739, 10.273], [10.485, 5.109, 4.702], [8.039, 9.827, 4.423], [5.033, 2.04, 5.977], [2.085, 6.581, 0.663], [4.263, 9.832, 1.592], [0.671, 2.291, 5.206], [9.118, 1.363, 3.865], [1.13, 4.043, 7.91], [5.88, 7.449, 2.167], [9.377, 3.14, 7.031], [8.692, 1.833, 9.693], [2.511, 9.683, 3.472], [5.484, 6.468, 8.16], [1.553, 10.281, 7.887], [0.044, 2.549, 0.132], [4.152, 5.337, 9.988], [10.692, 10.404, 4.509], [8.137, 5.525, 6.34], [8.322, 6.665, 9.19], [6.492, 5.986, 0.073], [9.341, 7.407, 4.241], [4.02, 4.366, 1.58], [3.354, 2.985, 4.376], [4.024, 6.726, 3.949], [2.126, 5.53, 5.994]], "Si": [[9.122, 0.07, 4.894], [2.913, 0.034, 7.229], [5.376, 3.552, 6.433], [9.132, 6.406, 10.574], [0.321, 4.659, 3.344], [1.406, 5.708, 7.436], [6.939, 6.356, 1.57], [3.653, 1.313, 9.727], [1.213, 1.688, 0.999], [4.176, 5.558, 8.304], [3.595, 4.114, 0.075], [8.155, 3.893, 6.317], [3.99, 9.457, 0.058], [5.317, 7.603, 3.672], [7.749, 9.496, 7.838], [10.319, 10.233, 1.438], [3.882, 1.595, 4.929], [4.019, 10.08, 3.176]]}}, "structure_relaxed_by_dft": {"cubic_cell_side_angstrom": 10.803, "positions_angstrom": {"Al": [[0.711, 5.415, 0.375], [1.378, 10.343, 9.595], [1.107, 2.793, 9.381], [0.359, 2.881, 6.744], [9.262, 1.358, 7.934], [9.134, 3.086, 0.115], [8.911, 0.155, 10.309], [3.071, 7.101, 10.045], [1.075, 8.06, 0.642], [5.363, 10.014, 8.374], [3.106, 3.66, 2.853], [10.626, 6.701, 5.367], [0.16, 1.497, 3.759], [9.719, 7.239, 2.498], [8.911, 6.709, 7.504], [6.941, 5.326, 4.519], [2.486, 6.269, 4.498], [0.934, 9.157, 3.75], [7.942, 8.238, 5.079], [6.245, 7.149, 9.564], [8.635, 2.915, 3.16]], "N": [[0.448, 0.653, 2.087], [2.019, 1.209, 10.321], [0.056, 8.696, 2.082], [2.649, 6.392, 8.378], [10.695, 6.48, 7.187], [4.599, 10.725, 9.92], [8.324, 8.292, 6.832], [2.327, 8.993, 10.491], [8.481, 7.023, 1.199]], "O": [[1.905, 4.148, 10.513], [6.584, 7.142, 4.649], [1.16, 7.521, 4.472], [2.143, 2.577, 1.928], [1.933, 4.926, 3.361], [6.685, 8.823, 9.009], [10.736, 5.701, 2.105], [4.037, 9.688, 7.33], [9.066, 0.591, 6.385], [5.041, 9.139, 4.006], [6.865, 3.352, 7.13], [8.723, 10.495, 1.172], [9.715, 4.802, 10.567], [5.552, 4.619, 5.259], [7.144, 5.293, 2.779], [8.866, 10.353, 8.689], [0.203, 1.777, 8.199], [6.663, 10.612, 7.375], [4.399, 0.78, 3.608], [10.655, 10.248, 10.555], [10.472, 3.22, 2.955], [7.996, 3.713, 4.653], [2.838, 0.621, 5.707], [3.339, 1.385, 8.109], [8.2, 2.921, 1.516], [4.638, 7.99, 10.331], [4.302, 4.135, 7.531], [10.684, 7.006, 10.517], [4.196, 2.747, 10.248], [10.468, 5.101, 4.704], [8.007, 9.818, 4.412], [5.051, 2.031, 5.973], [2.08, 6.573, 0.666], [4.263, 9.817, 1.592], [0.69, 2.291, 5.198], [9.105, 1.36, 3.869], [1.133, 4.053, 7.915], [5.878, 7.464, 2.167], [9.382, 3.131, 7.018], [8.692, 1.828, 9.675], [2.504, 9.697, 3.464], [5.488, 6.453, 8.144], [1.544, 10.262, 7.88], [0.046, 2.556, 0.131], [4.137, 5.35, 9.978], [10.67, 10.379, 4.498], [8.134, 5.519, 6.319], [8.3, 6.661, 9.183], [6.476, 5.98, 0.077], [9.321, 7.392, 4.24], [4.036, 4.368, 1.585], [3.367, 2.994, 4.382], [4.016, 6.709, 3.93], [2.11, 5.529, 5.983]], "Si": [[9.101, 0.063, 4.891], [2.906, 0.02, 7.213], [5.375, 3.549, 6.44], [9.117, 6.403, 10.566], [0.313, 4.647, 3.345], [1.403, 5.726, 7.431], [6.93, 6.362, 1.569], [3.657, 1.313, 9.716], [1.212, 1.693, 1.005], [4.166, 5.559, 8.286], [3.601, 4.118, 0.078], [8.153, 3.879, 6.308], [3.988, 9.448, 0.056], [5.308, 7.597, 3.674], [7.741, 9.49, 7.82], [10.305, 10.221, 1.446], [3.892, 1.597, 4.926], [4.017, 10.077, 3.171]]}}, "run_times": ["melt and quench on the learned potential PET-MAD-S 1.6 (with VASP's single points, to correct its pressure), 6 runs (97 to 102 atoms): 3,414 to 7,618 s each on 4 vCPUs (AMD EPYC, Intel Xeon).", "r²SCAN+rVV10 relaxation in VASP, 6 runs (97 to 102 atoms): 201 to 536 s each on 16 vCPUs (AMD EPYC, Intel Xeon).", "r²SCAN response to a field in VASP, 4 runs (97 to 102 atoms): 532 to 1,075 s each on 16 vCPUs (AMD EPYC, Intel Xeon).", "r²SCAN+rVV10 force constants in VASP, 4 runs (97 to 102 atoms): 427 to 621 s each on 16 vCPUs (AMD EPYC, Intel Xeon).", "r²SCAN+rVV10 elastic constants in VASP, 6 runs (97 to 102 atoms): 605 to 947 s each on 16 vCPUs (AMD EPYC, Intel Xeon).", "HSE06 levels in VASP, 4 runs (97 to 102 atoms): 84 to 169 s each on 16 vCPUs (AMD EPYC).", "r²SCAN optical spectrum in VASP, 4 runs (97 to 102 atoms): 330 to 715 s each on 16 vCPUs (AMD EPYC, Intel Xeon)."]}